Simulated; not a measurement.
{"material": "amorphous SiO₂/largely crystalline HfO₂ with an oxide layer of 75% Tc and 25% B", "family": "dipole layers between amorphous silica and largely crystalline hafnia", "design": {"dopant": "B", "codopant": "Tc", "share": 75}, "added_cations_1e14_per_cm2": {"B": 1.81, "Tc": 5.44}, "method": "Learned potentials made this structure. NEP89 quenched the two films, and PET-MAD relaxed them, and then, with every mass set to 25 u, melted the middle of the stack at 5000 K, held it at 3200 K for 4.5 ps, cooled it to 1400 K in 9 ps and then to 100 K, and relaxed it. r²SCAN at 500 eV (PAW, Γ point, dipole correction) then relaxed it for up to 12 steps, towards 0.12 eV/Å. Atoms tagged 0 stayed where the potentials put them, and those tagged 2 moved as one body. The undoped stacks' and crystalline oxides' values were calculated beforehand in the DFT code, with the same PAW files. A threshold shift is the vacuum step of a blank, which is the same stack with a layer of HfO₂, less this stack's. In trials with Tc alone, no chain of bonds joined the silica to the hafnia in 8 of 11 cells. The shift of such a cell is that of two separate faces with the oxide between them, and not of a bonded gate stack.", "check_against_measurements": "This method missed its check: for six elements, differences between mean shifts were 0.32 V off, where 0.25 was allowed and predicting no change gives 0.44. That supports a large change's direction, and not its size. The other quantities are unchecked. No measured shift was compared for B. No measured shift was compared for Tc.", "limits": "There is no silicon channel, gate metal or fixed charge, and the layer was put at the interface by hand. The potentials have no explicit long-range electrostatics. PET-MAD's energies favour large dipoles more than r²SCAN's do, so it probably exaggerates differences between layers. The slab's free faces can set its gap. The melt's height is fixed by an assumed volume for each oxide, which the added thickness mostly repeats.", "note": "This is one small glass. Its step scatters from glass to glass by 0.6 to 1.2 V, depending on the layer, so only the mean of many is a prediction. A state's shares are as the DFT code divides it among the atoms, and another division would give other shares.", "zero_of_the_shifts": "The blank only adds HfO₂ to HfO₂, which should shift nothing, yet its vacuum step lies 0.26 ± 0.05 V from that of the stack with no layer, for an unknown cause. So the zero of these shifts is unsure by about that much, and those from the blank were mostly more negative than the measured ones.", "r2SCAN": {"vacuum_step_hafnia_less_silica_eV": -1.259, "slab_gap_eV": 2.034, "highest_filled_state_shares": {"Si": 0.0, "O": 0.92, "Hf": 0.06, "Tc": 0.01, "B": 0.0}, "lowest_empty_state_shares": {"Si": 0.0, "O": 0.47, "Hf": 0.03, "Tc": 0.5, "B": 0.01}, "threshold_shift_V": -0.762, "largest_force_left_eV_per_angstrom": 0.379, "dopants": {"B": {"effective_coordination_number": 3.44, "oxygen_bond_angstrom": 1.431, "share_of_its_oxygens_on_Si": 0.0, "share_of_its_oxygens_on_Hf": 0.86}, "Tc": {"effective_coordination_number": 3.94, "oxygen_bond_angstrom": 1.72, "share_of_its_oxygens_on_Si": 0.08, "share_of_its_oxygens_on_Hf": 0.32}}, "Si_O_Si_bridges": 47, "oxygens_on_one_Si": 2, "O_O_bonds": 0}, "structure_from_the_learned_potentials": {"cell_angstrom": [10.5, 10.5, 31.0], "elements": "Si O O Si O O Si O O O O O O O O O O O Si Si O Si O O O O Si Si O O Si O O Si Si O Si O Si Si O O O O Si Si O O O O O O O Si Si O O O Si Si Si O O Si O O O Si O O O Si O Hf Hf O Hf O O O Hf O O Hf O O O O O O Hf Hf Hf O O O O Hf O Hf Hf O O Hf Hf O O Hf O Hf Hf O Hf O Hf O Hf O O O O O Hf O O Hf O O O Hf O O O O O O O O O O O Hf O Hf O O O O Tc O O O O O B O O O O O Tc O O O O Tc O Tc Tc O O O O O B Tc", "tags": "11011001011100100110111101100100010001010000011110010010001101101000101011122212211221222112121122221112122112222112111122112212112121122122111211111111111111111111111111111111", "positions_angstrom": [[4.598, 10.178, 11.305], [3.558, 6.809, 9.499], [6.627, 9.704, 5.179], [9.811, 2.169, 11.85], [1.511, 9.739, 12.255], [6.718, 4.893, 7.372], [4.509, 2.993, 8.086], [5.9, 2.896, 8.918], [7.6, 8.615, 7.47], [0.719, 1.603, 12.472], [5.28, 6.155, 11.287], [7.229, 10.076, 9.784], [5.556, 5.339, 5.035], [1.045, 4.351, 5.696], [4.294, 10.045, 9.705], [8.348, 3.036, 8.036], [1.243, 9.675, 5.31], [7.295, 4.837, 9.933], [1.307, 8.288, 11.571], [0.204, 8.68, 6.086], [4.554, 8.584, 11.616], [7.524, 10.416, 11.361], [3.513, 0.686, 11.994], [10.414, 7.652, 12.092], [4.457, 6.346, 7.155], [8.615, 1.088, 11.59], [3.983, 7.164, 11.037], [7.862, 9.688, 6.255], [9.864, 2.401, 5.999], [1.856, 1.398, 10.206], [4.021, 10.445, 8.195], [7.293, 3.114, 5.587], [2.915, 6.08, 5.062], [0.613, 2.024, 9.321], [3.371, 5.82, 8.218], [4.822, 3.277, 6.506], [7.117, 3.914, 8.616], [9.206, 8.625, 9.621], [1.555, 5.878, 5.952], [6.796, 6.213, 10.648], [3.652, 4.265, 8.635], [3.831, 10.454, 5.075], [1.917, 5.953, 7.533], [3.85, 1.557, 8.285], [6.113, 4.17, 6.034], [1.905, 0.744, 11.732], [6.787, 7.438, 9.583], [9.217, 3.209, 12.957], [6.016, 0.275, 11.834], [1.891, 1.73, 5.928], [5.171, 9.845, 7.214], [10.359, 0.577, 8.999], [8.015, 0.734, 6.744], [0.844, 2.901, 6.432], [8.844, 7.72, 12.416], [9.223, 9.119, 5.577], [2.683, 10.059, 7.36], [0.941, 3.118, 8.046], [0.03, 9.441, 9.141], [7.67, 8.681, 9.075], [2.395, 0.167, 5.873], [2.491, 7.182, 11.763], [8.119, 9.143, 12.184], [8.362, 2.306, 6.565], [1.213, 8.792, 10.022], [4.749, 7.971, 5.156], [0.517, 7.113, 5.694], [4.431, 6.442, 5.541], [7.981, 6.563, 11.696], [0.293, 8.938, 7.693], [10.181, 2.829, 10.402], [5.069, 9.499, 5.614], [4.104, 2.598, 20.702], [6.032, 2.129, 21.656], [8.834, 0.047, 20.666], [3.606, 9.09, 24.145], [4.724, 7.342, 24.434], [6.089, 0.339, 25.906], [3.166, 7.12, 18.61], [3.605, 5.595, 24.146], [4.721, 0.34, 24.432], [1.706, 1.72, 19.824], [4.059, 0.872, 18.386], [7.387, 9.084, 25.535], [3.606, 2.092, 24.144], [10.301, 3.851, 22.241], [8.857, 5.588, 24.146], [6.133, 2.084, 23.948], [8.531, 0.334, 25.957], [7.772, 7.738, 18.639], [8.984, 4.09, 20.334], [2.139, 9.089, 25.539], [3.622, 0.578, 20.345], [3.282, 3.842, 25.958], [3.449, 3.264, 15.625], [0.182, 5.58, 20.347], [8.531, 3.833, 25.956], [4.721, 3.843, 24.432], [8.536, 7.336, 25.963], [7.384, 2.084, 25.532], [4.01, 7.079, 20.476], [7.203, 3.814, 19.321], [7.338, 0.532, 21.925], [2.136, 2.091, 25.534], [6.44, 5.428, 21.883], [0.84, 3.841, 25.908], [8.858, 9.084, 24.145], [1.034, 8.999, 21.895], [2.017, 8.622, 16.397], [9.975, 7.336, 24.437], [9.971, 3.836, 24.433], [0.887, 9.079, 23.955], [7.386, 5.585, 25.535], [4.828, 0.454, 22.282], [6.096, 9.282, 21.83], [3.288, 7.343, 25.965], [0.774, 1.997, 21.804], [7.404, 3.604, 21.855], [7.81, 8.652, 21.074], [10.184, 0.244, 22.345], [6.135, 9.082, 23.951], [6.094, 7.336, 25.908], [6.856, 5.514, 18.399], [2.114, 9.577, 19.009], [6.09, 3.839, 25.906], [2.136, 5.591, 25.538], [8.811, 5.607, 18.844], [0.883, 2.084, 23.95], [9.569, 1.999, 20.569], [9.271, 7.226, 20.121], [6.134, 5.586, 23.95], [2.457, 5.74, 16.424], [0.884, 5.585, 23.952], [10.289, 9.09, 20.342], [3.307, 5.14, 20.899], [3.282, 0.342, 25.956], [8.856, 2.083, 24.142], [10.33, 7.328, 22.315], [0.845, 7.335, 25.913], [0.84, 0.341, 25.907], [2.139, 0.245, 21.732], [1.349, 5.464, 21.873], [4.527, 9.092, 20.476], [9.972, 0.335, 24.433], [6.848, 2.349, 14.471], [6.252, 0.425, 17.541], [0.328, 7.555, 18.323], [9.25, 1.248, 15.063], [3.855, 4.827, 16.098], [4.854, 3.957, 22.323], [8.738, 7.323, 14.028], [5.851, 0.939, 19.87], [4.571, 5.569, 14.758], [2.571, 3.81, 18.179], [5.397, 0.817, 18.539], [5.242, 7.285, 22.263], [7.809, 9.043, 16.15], [5.992, 7.681, 14.251], [10.34, 3.415, 18.566], [8.303, 10.198, 18.768], [7.182, 6.594, 14.67], [5.124, 4.869, 17.386], [1.287, 1.691, 16.948], [8.229, 5.918, 21.303], [2.296, 3.494, 22.034], [8.488, 2.667, 14.604], [6.987, 5.17, 13.816], [7.135, 9.231, 17.679], [1.89, 8.197, 18.005], [5.753, 6.083, 20.029], [2.318, 7.431, 21.558], [8.751, 3.836, 15.791], [7.222, 6.214, 16.361], [5.614, 8.446, 17.686], [3.587, 3.766, 21.421], [1.358, 2.652, 18.313]]}, "structure_after_r2SCAN": {"cell_angstrom": [10.5, 10.5, 31.0], "elements": "Si O O Si O O Si O O O O O O O O O O O Si Si O Si O O O O Si Si O O Si O O Si Si O Si O Si Si O O O O Si Si O O O O O O O Si Si O O O Si Si Si O O Si O O O Si O O O Si O Hf Hf O Hf O O O Hf O O Hf O O O O O O Hf Hf Hf O O O O Hf O Hf Hf O O Hf Hf O O Hf O Hf Hf O Hf O Hf O Hf O O O O O Hf O O Hf O O O Hf O O O O O O O O O O O Hf O Hf O O O O Tc O O O O O B O O O O O Tc O O O O Tc O Tc Tc O O O O O B Tc", "tags": "11011001011100100110111101100100010001010000011110010010001101101000101011122212211221222112121122221112122112222112111122112212112121122122111211111111111111111111111111111111", "positions_angstrom": [[4.55, 10.175, 11.306], [3.532, 6.803, 9.504], [6.627, 9.704, 5.179], [9.764, 2.188, 11.816], [1.441, 9.748, 12.274], [6.718, 4.893, 7.372], [4.509, 2.993, 8.086], [5.901, 2.896, 8.912], [7.6, 8.615, 7.47], [0.659, 1.618, 12.454], [5.246, 6.158, 11.282], [7.199, 10.097, 9.739], [5.556, 5.339, 5.035], [1.045, 4.351, 5.696], [4.256, 10.03, 9.705], [8.348, 3.036, 8.036], [1.243, 9.675, 5.31], [7.28, 4.847, 9.933], [1.242, 8.292, 11.596], [0.204, 8.68, 6.086], [4.514, 8.582, 11.62], [7.474, 10.441, 11.318], [3.459, 0.671, 11.994], [10.341, 7.669, 12.136], [4.457, 6.346, 7.155], [8.57, 1.106, 11.554], [3.939, 7.159, 11.05], [7.862, 9.688, 6.255], [9.864, 2.401, 5.999], [1.823, 1.397, 10.211], [4.021, 10.445, 8.195], [7.293, 3.114, 5.587], [2.915, 6.08, 5.062], [0.594, 2.027, 9.315], [3.371, 5.82, 8.218], [4.822, 3.277, 6.506], [7.117, 3.914, 8.616], [9.186, 8.638, 9.614], [1.555, 5.878, 5.952], [6.766, 6.214, 10.663], [3.652, 4.265, 8.635], [3.831, 10.454, 5.075], [1.917, 5.953, 7.533], [3.85, 1.557, 8.285], [6.113, 4.17, 6.034], [1.851, 0.743, 11.74], [6.784, 7.445, 9.604], [9.141, 3.251, 12.887], [5.97, 0.292, 11.799], [1.891, 1.73, 5.928], [5.171, 9.845, 7.214], [10.342, 0.584, 8.975], [8.015, 0.734, 6.744], [0.844, 2.901, 6.432], [8.764, 7.749, 12.445], [9.223, 9.119, 5.577], [2.683, 10.059, 7.36], [0.941, 3.118, 8.046], [0.008, 9.449, 9.136], [7.652, 8.688, 9.074], [2.395, 0.167, 5.873], [2.436, 7.192, 11.755], [8.053, 9.158, 12.126], [8.362, 2.306, 6.565], [1.169, 8.807, 10.047], [4.749, 7.971, 5.156], [0.517, 7.113, 5.694], [4.431, 6.442, 5.541], [7.917, 6.554, 11.759], [0.293, 8.938, 7.693], [10.15, 2.84, 10.372], [5.069, 9.499, 5.614], [3.13, 2.917, 20.806], [5.008, 2.429, 21.77], [7.871, 0.392, 20.783], [2.624, 9.414, 24.239], [3.742, 7.666, 24.528], [5.107, 0.663, 26.0], [2.254, 7.496, 18.654], [2.623, 5.919, 24.24], [3.74, 0.665, 24.525], [0.767, 2.19, 19.884], [3.088, 1.228, 18.461], [6.405, 9.408, 25.629], [2.624, 2.417, 24.238], [9.323, 4.179, 22.34], [7.875, 5.912, 24.24], [5.151, 2.409, 24.042], [7.549, 0.659, 26.051], [6.886, 8.118, 18.789], [8.03, 4.442, 20.332], [1.157, 9.413, 25.633], [2.639, 0.884, 20.41], [2.3, 4.167, 26.052], [2.799, 3.691, 15.745], [-0.719, 5.943, 20.475], [7.549, 4.157, 26.05], [3.739, 4.168, 24.526], [7.554, 7.661, 26.057], [6.402, 2.408, 25.626], [3.056, 7.391, 20.544], [6.377, 4.28, 19.17], [6.343, 0.858, 22.006], [1.154, 2.415, 25.628], [5.442, 5.744, 21.94], [-0.142, 4.165, 26.002], [7.876, 9.408, 24.239], [0.091, 9.348, 21.976], [1.544, 9.365, 16.585], [8.993, 7.66, 24.531], [8.989, 4.16, 24.526], [-0.095, 9.404, 24.049], [6.404, 5.909, 25.629], [3.826, 0.734, 22.372], [5.122, 9.6, 21.931], [2.306, 7.667, 26.059], [-0.199, 2.353, 21.883], [6.355, 3.901, 21.734], [6.865, 8.993, 21.234], [9.212, 0.576, 22.438], [5.153, 9.407, 24.045], [5.112, 7.661, 26.002], [6.041, 6.047, 18.406], [1.24, 9.959, 19.336], [5.108, 4.163, 26.0], [1.154, 5.916, 25.632], [7.98, 6.08, 18.994], [-0.099, 2.409, 24.044], [8.626, 2.325, 20.638], [8.299, 7.58, 20.362], [5.152, 5.91, 24.044], [1.972, 6.316, 16.05], [-0.098, 5.909, 24.046], [9.34, 9.414, 20.422], [2.37, 5.465, 20.988], [2.3, 0.666, 26.05], [7.874, 2.408, 24.236], [9.348, 7.694, 22.408], [-0.137, 7.66, 26.007], [-0.142, 0.665, 26.001], [1.155, 0.618, 21.813], [0.418, 5.8, 21.989], [3.617, 9.403, 20.53], [8.99, 0.659, 24.527], [6.673, 2.509, 14.303], [5.252, 0.676, 17.618], [-0.439, 8.144, 18.051], [8.978, 1.229, 14.908], [3.297, 5.303, 15.762], [3.867, 4.271, 22.436], [8.557, 7.486, 14.076], [4.886, 1.294, 19.938], [3.922, 5.668, 14.225], [1.561, 4.384, 18.247], [4.424, 1.14, 18.62], [4.265, 7.599, 22.34], [7.112, 9.474, 16.3], [5.732, 7.775, 14.4], [9.368, 3.79, 18.64], [7.344, 10.57, 18.886], [7.01, 6.783, 14.786], [4.597, 5.558, 16.998], [0.458, 2.194, 17.001], [7.252, 6.216, 21.453], [1.334, 3.833, 22.142], [8.324, 2.714, 14.492], [6.754, 5.314, 14.029], [6.261, 9.586, 17.741], [1.133, 8.75, 18.077], [4.806, 6.407, 20.079], [1.375, 7.768, 21.673], [8.64, 3.837, 15.706], [7.095, 6.523, 16.485], [4.866, 8.592, 17.594], [2.621, 4.086, 21.522], [0.442, 3.14, 18.376]]}, "run_times": ["melt and quench of 2 cells with the learned potential PET-MAD, 64 runs (176 atoms): 3,810 to 7,221 s each on 4 vCPUs (AMD EPYC).", "r²SCAN relaxation, 127 runs (176 atoms): 197 to 989 s each on 16 vCPUs (AMD EPYC, Intel Xeon).", "HSE06 single point, 3 runs (176 atoms): 1,290 to 1,454 s each on 16 vCPUs (AMD EPYC, Intel Xeon)."]}